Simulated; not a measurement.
{"material": "amorphous Zr₆₀La₂₁Ta₁₉ oxide", "family": "amorphous high-κ oxides", "design": {"base": "Zr", "second": "La", "second_percent": 21, "third": "Ta", "third_percent": 19, "fourth": null, "fourth_percent": 0, "nitrogen": 0}, "nominal_atomic_percent": {"La": 7.02, "O": 66.56, "Ta": 6.35, "Zr": 20.07}, "method": "One cell of this glass, which learned potentials quenched from the melt and DFT then relaxed. One cell's values scatter about the glass's. Springs kept the hot anions from pairing. So fast a quench leaves more disorder than a real glass has, and the composition may really crystallise or unmix. VASP then calculated the cells in r²SCAN+rVV10 at one k-point, without spin. A cell counts as relaxed if no force is over 0.15 eV/Å. A learned potential proposes how the ions follow a strain or a field, and directions in which it slides are pinned. That can leave one cell's modulus a fifth too high. The moduli are Voigt's averages, an upper bound. Neighbours are counted within 1.32 times the cation's usual distance to its three nearest anions, and their means are over the cations. The mean bond length averages each kind of bond's median. The formation energy is from the elements' crystals and molecules, whose runs had their own cutoff and k-meshes, with no correction. The electrons' responses are plain r²SCAN's. The spectrum is of independent electrons on a finer mesh, with the empty bands raised by HSE06's shift. Tauc's line is fitted where α is 30,000 to 200,000 per cm, and no gap is given where it ends well below the cells' lowest transitions. The index is at 633 nm, from ε∞ in a finite field, with that spectrum's dispersion.", "check_against_measurements": {"summary": "Against measurements on dense films and bulk glasses of oxides and oxynitrides, this method's mean error, and its root-mean-square error in a change, were: density 1% low and 5% (45 cases); Young's modulus 18% low and 21% (29 cases); index 1% high and 3% (34 cases); dielectric constant κ 3% low and 37% (76 cases); Tauc gap 13% low and 23% (31 cases, and 1 with no value). Over amorphous materials of all sorts, they were 1% high and 2% for 50 bond lengths, and 1% high and 13% for 53 coordination numbers. No formation energy or thermal conductivity was compared.", "properties": {"density": {"bar": "met", "least_change_taken_as_resolved": "12%"}, "Young's modulus": {"bar": "missed, with an error in a change of 21% (23% among films), against a bar of 11% and 64% for predicting no change", "least_change_taken_as_resolved": "26%"}, "refractive index": {"bar": "missed, with an error in a change of 4.1% among films, against a bar of 3.5% and 19% for predicting no change", "least_change_taken_as_resolved": "7%"}, "dielectric constant κ": {"bar": "missed, with an error in a change of 37% (45% among films), against a bar of 15% and 90% for predicting no change", "least_change_taken_as_resolved": "57%"}, "Tauc gap": {"bar": "missed, with an error in a change of 23%, against a bar of 9% and 39% for predicting no change", "least_change_taken_as_resolved": "26%"}, "mean bond length": {"bar": "missed, with an error in a change of 2.7% among films, against a bar of 2% and 22% for predicting no change", "least_change_taken_as_resolved": "4%"}, "mean coordination number": {"bar": "missed, with an error in a change of 13% (15% among films), against a bar of 10% and 69% for predicting no change", "least_change_taken_as_resolved": "17%"}}}, "known_limit": "In the comparison with measurements, five of nine films with much La or Zr had a calculated κ of 1.6 to 1.8 times the measured one, though two of LaLuO₃ had a third too little. So a rise in κ that comes from adding either may not be real.", "atoms_in_the_cell": {"La": 8, "O": 69, "Ta": 6, "Zr": 21}, "density_g_per_cm3": 6.129, "youngs_modulus_gpa": 106.347, "mean_coordination": 6.514, "mean_bond_length_angstrom": 2.21, "formation_energy_ev_per_atom": -3.578, "static_dielectric_constant": 22.699, "refractive_index": 2.126, "tauc_gap_ev": 5.058, "bulk_modulus_gpa": 111.425, "shear_modulus_gpa": 39.654, "electronic_dielectric_constant": 4.366, "hse06_gap_between_levels_at_gamma_ev": 4.785, "failures": [], "structure_from_the_learned_potential": {"cubic_cell_side_angstrom": 11.238, "positions_angstrom": {"La": [[7.801, 1.662, 6.418], [9.553, 0.118, 9.502], [0.83, 4.823, 6.929], [4.521, 2.82, 1.545], [10.391, 9.048, 1.963], [6.016, 2.36, 9.527], [1.55, 8.56, 8.642], [4.429, 8.187, 6.179]], "O": [[4.108, 3.48, 8.502], [6.53, 8.235, 7.628], [2.613, 0.495, 4.608], [0.498, 1.214, 9.127], [2.51, 10.847, 10.047], [10.345, 7.854, 8.798], [5.435, 1.878, 6.34], [4.985, 5.865, 6.848], [9.277, 1.509, 2.75], [0.288, 10.062, 4.41], [3.152, 0.283, 1.816], [2.946, 3.884, 5.699], [9.666, 2.035, 10.85], [8.295, 5.651, 3.488], [0.251, 6.79, 6.036], [5.911, 0.803, 0.858], [10.997, 10.632, 7.267], [10.809, 3.603, 2.387], [9.144, 7.858, 0.356], [4.436, 9.779, 3.922], [2.135, 8.846, 6.396], [1.226, 6.475, 1.81], [0.992, 1.705, 3.184], [10.264, 4.88, 8.691], [3.898, 9.1, 0.753], [7.919, 6.741, 9.276], [4.79, 0.409, 9.057], [5.825, 5.087, 2.198], [1.632, 3.551, 9.03], [6.207, 7.553, 0.567], [8.321, 10.393, 6.686], [8.875, 10.216, 3.639], [0.907, 2.675, 0.284], [10.694, 7.484, 3.62], [2.875, 7.087, 10.621], [5.265, 5.987, 9.708], [2.586, 3.984, 3.014], [6.762, 9.696, 1.97], [8.269, 6.443, 6.581], [2.937, 4.513, 0.301], [4.005, 8.674, 8.571], [5.614, 4.43, 4.675], [6.738, 3.901, 7.641], [6.935, 2.703, 2.4], [1.85, 9.046, 2.709], [10.046, 2.241, 7.795], [9.645, 8.443, 5.829], [7.441, 0.761, 8.612], [10.478, 4.623, 5.065], [5.266, 10.43, 6.517], [6.628, 0.54, 4.128], [8.116, 9.542, 9.322], [8.772, 10.745, 0.651], [11.231, 5.085, 11.006], [0.739, 2.565, 5.585], [0.82, 8.654, 0.098], [4.223, 2.173, 3.935], [2.814, 6.806, 4.671], [3.791, 1.865, 10.814], [8.283, 3.197, 4.72], [5.785, 3.812, 11.145], [10.014, 1.016, 5.446], [3.839, 6.969, 2.065], [2.168, 6.173, 8.32], [8.459, 5.09, 0.02], [5.492, 7.257, 4.055], [2.188, 1.178, 7.232], [5.787, 9.707, 10.335], [0.344, 11.099, 1.641]], "Ta": [[7.106, 4.195, 3.532], [1.799, 11.03, 2.96], [2.193, 7.872, 1.064], [0.276, 1.178, 7.06], [9.729, 10.273, 5.253], [2.427, 2.57, 4.37]], "Zr": [[4.173, 5.795, 3.636], [2.568, 1.45, 9.203], [10.713, 1.693, 1.339], [9.612, 6.42, 4.917], [7.608, 9.118, 0.099], [8.673, 8.292, 7.672], [1.153, 4.491, 1.32], [4.81, 3.772, 6.595], [10.96, 3.302, 9.77], [10.291, 2.807, 4.202], [4.822, 0.339, 4.921], [5.18, 8.571, 2.538], [3.15, 4.999, 9.606], [6.198, 10.308, 8.32], [7.459, 0.519, 2.289], [4.693, 7.905, 10.236], [9.747, 6.314, 10.153], [6.625, 5.532, 0.274], [1.182, 8.055, 4.831], [4.239, 11.055, 11.134], [6.741, 5.93, 7.828]]}}, "structure_relaxed_by_dft": {"cubic_cell_side_angstrom": 11.222, "positions_angstrom": {"La": [[7.874, 1.784, 6.532], [9.614, 0.086, 9.505], [0.883, 4.816, 6.951], [4.413, 2.84, 1.573], [10.393, 8.996, 1.941], [6.108, 2.352, 9.707], [1.53, 8.515, 8.626], [4.412, 8.203, 6.175]], "O": [[4.138, 3.36, 8.513], [6.492, 8.267, 7.642], [2.608, 0.501, 4.602], [0.573, 1.214, 9.103], [2.588, 10.825, 9.982], [10.351, 7.838, 8.798], [5.527, 1.875, 6.279], [4.993, 5.833, 6.808], [9.259, 1.465, 2.754], [0.274, 10.067, 4.379], [3.187, 0.27, 1.841], [2.971, 3.855, 5.732], [9.665, 2.01, 10.835], [8.274, 5.629, 3.475], [0.245, 6.749, 6.031], [5.969, 0.91, 0.69], [10.96, 10.599, 7.296], [10.727, 3.584, 2.404], [9.099, 7.776, 0.379], [4.412, 9.746, 3.926], [2.096, 8.842, 6.383], [1.19, 6.498, 1.833], [0.963, 1.682, 3.203], [10.317, 4.874, 8.676], [3.896, 9.084, 0.741], [7.952, 6.838, 9.186], [4.839, 0.497, 9.034], [5.765, 5.066, 2.218], [1.685, 3.541, 9.077], [6.183, 7.544, 0.548], [8.259, 10.395, 6.66], [8.835, 10.136, 3.609], [0.885, 2.687, 0.335], [10.658, 7.468, 3.629], [2.941, 7.031, 10.641], [5.33, 6.06, 9.608], [2.515, 3.966, 3.051], [6.678, 9.745, 1.863], [8.234, 6.468, 6.547], [2.825, 4.527, 0.359], [3.938, 8.667, 8.52], [5.615, 4.398, 4.677], [6.765, 3.897, 7.682], [6.934, 2.731, 2.289], [1.852, 9.021, 2.707], [10.084, 2.256, 7.817], [9.676, 8.444, 5.838], [7.504, 0.795, 8.657], [10.424, 4.579, 5.105], [5.245, 10.438, 6.506], [6.577, 0.516, 3.989], [8.13, 9.548, 9.306], [8.804, 10.671, 0.634], [11.078, 5.048, 11.072], [0.733, 2.56, 5.599], [0.858, 8.638, 0.065], [4.214, 2.181, 3.929], [2.795, 6.799, 4.687], [3.73, 1.853, 10.85], [8.253, 3.154, 4.68], [5.388, 4.011, 11.025], [10.003, 1.002, 5.464], [3.823, 6.968, 2.113], [2.26, 6.103, 8.356], [8.255, 4.945, 10.975], [5.507, 7.246, 4.066], [2.223, 1.174, 7.168], [5.783, 9.712, 10.274], [0.373, 11.062, 1.617]], "Ta": [[7.093, 4.169, 3.511], [1.793, 10.993, 2.971], [2.222, 7.845, 1.056], [0.307, 1.153, 7.064], [9.672, 10.258, 5.227], [2.408, 2.558, 4.399]], "Zr": [[4.189, 5.786, 3.699], [2.672, 1.475, 9.134], [10.706, 1.662, 1.355], [9.594, 6.393, 4.934], [7.597, 9.086, 0.065], [8.669, 8.29, 7.666], [1.072, 4.519, 1.383], [4.841, 3.728, 6.625], [10.98, 3.282, 9.788], [10.275, 2.783, 4.205], [4.837, 0.346, 4.891], [5.17, 8.561, 2.534], [3.24, 4.93, 9.668], [6.235, 10.357, 8.271], [7.451, 0.553, 2.209], [4.692, 7.929, 10.148], [9.696, 6.277, 10.114], [6.517, 5.529, 0.3], [1.162, 8.038, 4.823], [4.227, 11.045, 11.141], [6.719, 5.939, 7.827]]}}, "run_times": ["melt and quench on the learned potential PET-MAD-S 1.6 (with VASP's single points, to correct its pressure), 6 runs (96 to 104 atoms): 5,587 to 6,894 s each on 4 vCPUs (AMD EPYC).", "r²SCAN+rVV10 relaxation in VASP, 6 runs (96 to 104 atoms): 626 to 1,933 s each on 16 vCPUs (AMD EPYC, Intel Xeon).", "r²SCAN response to a field in VASP, 4 runs (96 to 104 atoms): 2,061 to 3,546 s each on 16 vCPUs (AMD EPYC, Intel Xeon).", "r²SCAN+rVV10 force constants in VASP, 4 runs (96 to 104 atoms): 704 to 925 s each on 16 vCPUs (AMD EPYC).", "r²SCAN+rVV10 elastic constants in VASP, 6 runs (96 to 104 atoms): 817 to 2,073 s each on 16 vCPUs (AMD EPYC, Intel Xeon).", "HSE06 levels in VASP, 4 runs (96 to 104 atoms): 219 to 575 s each on 16 vCPUs (AMD EPYC, Intel Xeon).", "r²SCAN optical spectrum in VASP, 4 runs (96 to 104 atoms): 661 to 1,776 s each on 16 vCPUs (AMD EPYC, Intel Xeon)."]}